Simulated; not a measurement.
{"formula": "AgTa(PO4)2", "space_group": "C2/m", "property": "quasiparticle band gap", "method": {"name": "G₀W₀ from r²SCAN with the DFT code's correction for the incomplete basis, without phonons or spin–orbit coupling, but for the values that name the coupling", "program": "The DFT code, with the basis correction from", "known_error": "In our tests on 29 compounds of Ag, G₀W₀ from r²SCAN with the basis correction and the self-energy's diagonal alone missed 16 measured band gaps by 0.2 eV on average (by 7% in the median) and by 0.4 at worst, and was too wide in 4 and too narrow in 12. It lay from 0.27 eV below to 0.70 eV above the 13 measured optical gaps, which excitons can lower, and differed from them by 9% in the median. Spin–orbit coupling was included in those tests."}, "notes": ["For the gap with spin–orbit coupling, each band edge is moved as the coupling moves it in r²SCAN.", "Excitons absorb light below this gap: by some tens of meV in a covalent semiconductor, by up to several tenths of an eV in an oxide, and by 1 to 4 eV where molecular ions or separate groups, such as NO₂⁻ or VO₄³⁻, hold them.", "Coordinates of k are in the reciprocal axes of the conventional cell."], "structure": {"cell": {"a": 8.653, "b": 5.262, "c": 8.106, "beta": 99.32}, "sites": [["Ag", "2a", 0, 0, 0], ["Ta", "2c", 0, 0, 0.5], ["P", "4i", 0.3159, 0, 0.2907], ["O", "4i", 0.1984, 0, 0.417], ["O", "4i", 0.239, 0, 0.1135], ["O", "8j", 0.0778, 0.2643, 0.6653]], "relaxed_in": "r²SCAN", "starting_structure": "a calculated one from the Alexandria database"}, "values": {"band_gap_eV": 5.53, "gap_type": "indirect, but nearly direct", "valence_top_at": "zone-boundary point k = (0.5, 0.5, −0.5)", "conduction_bottom_at": "Γ", "least_direct_gap_eV": 5.56, "least_direct_gap_at": "zone-boundary point k = (0, 0, 0.5)", "numerical_error_eV": 0.25, "quasiparticle_weight_at_valence_top": 0.79, "quasiparticle_weight_at_conduction_bottom": 0.81, "gap_between_the_same_states_in_r²SCAN_eV": 2.68, "gap_between_the_same_states_with_bare_exchange_eV": null, "band_gap_with_spin_orbit_eV": 5.4, "least_direct_gap_with_spin_orbit_eV": 5.42}, "ground_state": {"method": "r²SCAN", "program": "dft", "energy_above_hull_meV_per_atom": 13, "band_gap_eV": 2.68, "band_gap_with_spin_orbit_eV": 2.56, "magnetic_order": "none"}, "notes_on_the_results": {"notes": ["Other k-points, in another valley or along a flat band, lie so near an edge in energy that whether the gap is direct is too close to tell. Taken at face value, the valence band is 0.01 eV lower at the zone-boundary point k = (0, 0, 0.5) than at the zone-boundary point k = (0.5, 0.5, −0.5), and the conduction band is 0.02 eV higher at the zone-boundary point k = (0, 0, 0.5) than at Γ.", "On 36 k-points, with the screening and the empty bands cut off at 100 eV, G₀W₀'s gap is an unconverged 5.21 eV between the final edge states. Extrapolating the mesh, from 24 and 36 points, changes that by −0.02 eV. The DFT code's own correction for the incomplete basis, taken from two further runs on that finer mesh, one without it and one with it and with the program's own choice of bands and screening cutoff, changes it by +0.33 eV. An edge lies between the mesh's points, where the correction is interpolated. The numerical error is about ±0.25 eV, mostly from the basis. The basis's share of that error isn't measured for this crystal, but is taken as 40% of the correction, and at least 0.25 eV.", "An edge lies at a k-point that only the coarser mesh has, so the gap with bare exchange isn't given.", "G₀W₀ more than doubles r²SCAN's gap, so it depends more than usual on that start. In our tests on 14 such crystals (with an extrapolated basis), a start from HSE06 gave 0.1 to 1.3 eV more, with a median of 0.45.", "The compact d levels of Ag converge very slowly with the basis in GW, so where they form a band edge, the gap rests on the DFT code's correction for that basis, and may be off by a few tenths of an eV.", "As is usual, this G₀W₀ takes only the self-energy's diagonal, and linearises the quasiparticle equation. The weights Z are from the runs without the basis correction.", "The DFT code gives the quasiparticle levels and their correction for the basis, and our own scripts extrapolate them in k-points and interpolate them onto a denser mesh of k-points."]}, "run_times": {"this_property": ["G₀W₀@r²SCAN quasiparticle energies with their ground state (12 atoms, 24 k-points, 458 bands, 100 eV screening cutoff): 29 s on 4 vCPUs (AMD EPYC).", "G₀W₀@r²SCAN quasiparticle energies with their ground state (12 atoms, 36 k-points, 458 bands, 100 eV screening cutoff): 17 s on 16 vCPUs (AMD EPYC).", "r²SCAN single point with band energies (12 atoms, 63 k-points, bands at 13 k-points): 10 s on 4 vCPUs (AMD EPYC).", "G₀W₀@r²SCAN quasiparticle energies without the basis correction, with their ground state (12 atoms, 36 k-points, 458 bands, 100 eV screening cutoff): 88 s on 4 vCPUs (Intel Xeon).", "G₀W₀@r²SCAN quasiparticle energies with the basis correction, with their ground state (12 atoms, 36 k-points, 294 bands, 101 eV screening cutoff): 97 s on 4 vCPUs (Intel Xeon).", "r²SCAN+SOC single point with band energies (12 atoms, 63 k-points, with a search for the band edges over many further k-points): 17 s on 16 vCPUs (AMD EPYC).", "Together these used 24 vCPU-minutes."]}}